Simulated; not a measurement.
{"formula": "CoPS3", "space_group": "C2/m", "property": "sound speeds, the Debye temperature, and rough estimates of the thermal conductivity", "method": {"name": "Christoffel's equation for sound, starting from the crystal as relaxed in BLYP", "program": "dft", "in_general": "The elastic constants, from strained cells in the ground state's own method, give the speeds and the Debye temperature. Cahill's model gives the conductivity of a glass, and Slack's formula a rough one for the crystal, with no scattering calculated and the anharmonicity guessed from Poisson's ratio. In our test on 51 measured crystals, with r²SCAN's elastic constants, Slack's was typically off by a factor of 2.6, either way. The ground state's own program gives the stresses. Our own scripts fit the elastic constants to them, and apply the published formulas.", "caveats": ["The ground state's runs didn't search the filling of the open d or f shell, so a state of lower energy, perhaps with a gap, may have been missed."]}, "caution": "Some of these results are doubtful; see the notes after them.", "structure": {"cell": {"a": 5.916, "b": 10.245, "c": 13.08, "beta": 100.82}, "sites": [["Co", "4g", 0, 0.1665, 0], ["P", "4i", 0.4644, 0, 0.9143], ["S", "4i", 0.197, 0, 0.1141], ["S", "8j", 0.2775, 0.175, 0.8858]], "relaxed_in": "BLYP", "starting_structure": "a calculated one from the Materials Project"}, "values": {"longitudinal_sound_speed_of_a_polycrystal_in_km/s": null, "shear_sound_speed_of_a_polycrystal_in_km/s": null, "Debye_mean_of_the_sound_speeds_in_km/s": null, "highest_sound_speed_in_any_direction_in_km/s": null, "lowest_sound_speed_in_any_direction_in_km/s": null, "acoustic_impedance_of_a_polycrystal_in_MRayl": null, "Debye_temperature_from_the_elastic_constants_in_K": null, "least_lattice_thermal_conductivity_at_300_K_by_Cahill's_model_in_W/(m_K)": null, "lattice_thermal_conductivity_at_300_K_by_Slack's_formula_in_W/(m_K)": null}, "notes_on_the_results": {"notes": ["Sound, from the elastic constants by the DFT code's BLYP: there are no speeds to give.", "Elastic constants in GPa (atoms relaxed under strains of about 2%, x along a and y in the plane of a and b, averaged over magnetic domains): C₁₁ = 65.3, C₁₂ = 20.5, C₁₃ = 0.0, C₂₂ = 65.8, C₂₃ = 0.0, C₃₃ = 0.0, C₄₄ = 0.1, C₅₅ = 0.0, C₆₆ = 22.2, C₁₅ = 0.0, C₂₅ = 0.0, C₃₅ = 0.0, C₄₆ = 0.0.", "No moduli are given, since the strain ε₃ costs too little to tell whether the crystal is mechanically stable."], "on_the_method": {"caveats": ["Its layers, chains or molecules are all but unbound in this functional, so its volume probably depends on where the relaxation stopped."]}}, "run_times": {"this_calculation": ["BLYP relaxation in a fixed cell for the elastic constants, 13 runs (20 atoms, 216 k-points, spin-polarised, cell with vacuum): from 3.8 min (4 steps) to 17 min (10 steps) on 16 vCPUs, summing to 1.9 h."]}}